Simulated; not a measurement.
{"formula": "Ca3Sn2O7", "space_group": "Cmc2_1", "property": "elastic stiffness", "method": {"name": "r²SCAN, from the stresses under strains of about 1% with the atoms relaxed, at 0 K", "program": "dft", "known_error": "In our tests of r²SCAN on semiconductors and insulators without moments, the bulk modulus was typically 6% from the measured one (167 crystals), and the shear modulus 4%, mostly too high (57)."}, "notes": ["The constants are the independent ones, in Voigt's notation, with x along a and y in the plane of a and b.", "The first three moduli are a polycrystal's, as Hill's means of Reuss's and Voigt's bounds, and they give the sound speeds and the Debye temperature. The hydrostatic bulk modulus is a single crystal's, in the limit of zero pressure. The minimum conductivity is Cahill's estimate of what vibrations alone would carry in the same solid fully disordered, at high temperature, and isn't the crystal's.", "An elastically stable crystal can still have unstable vibrations.", "The values leave out spin–orbit coupling.", "The remaining notes are on the crystal's structure and ground state.", "The gap in r²SCAN is typically 20 to 30% too narrow, by our tests."], "caution": "The crystal's structure or ground state is in some doubt; see the notes after the results.", "values": {"bulk_modulus_GPa": 147, "shear_modulus_GPa": 71.0, "young_modulus_GPa": 183, "poisson_ratio": 0.29, "elastically_stable": true, "elastic_constants_GPa": {"C11": 240, "C12": 103, "C13": 105, "C22": 217, "C23": 104, "C33": 242, "C44": 74.7, "C55": 76.5, "C66": 76.0}, "density_g_per_cm3": 4.99, "hydrostatic_bulk_modulus_GPa": 147, "bulk_modulus_bounds_GPa": [147, 147], "shear_modulus_bounds_GPa": [70.7, 71.2], "universal_anisotropy_index": 0.04, "bulk_over_shear_modulus": 2.07, "young_moduli_along_x_y_z_GPa": [175, 155, 175], "linear_compressibilities_along_x_y_z_per_TPa": [2.14, 2.59, 2.09], "longitudinal_sound_speed_km_per_s": 6.96, "transverse_sound_speed_km_per_s": 3.77, "mean_sound_speed_km_per_s": 4.21, "debye_temperature_K": 532, "minimum_lattice_thermal_conductivity_W_per_m_K": 1.5}, "structure": {"cell": {"a": 19.661, "b": 5.561, "c": 5.72}, "sites": [["Ca", "4a", 0, 0.2362, 0], ["Ca", "8b", 0.1916, 0.2416, 0.1119], ["Sn", "8b", 0.1003, 0.2512, 0.555], ["O", "4a", 0, 0.3542, 0.5934], ["O", "8b", 0.0783, 0.0521, 0.255], ["O", "8b", 0.1212, 0.4483, 0.8524], ["O", "8b", 0.2003, 0.16, 0.5185]], "relaxed_in": "r²SCAN", "starting_structure": "a calculated one from the Materials Project"}, "ground_state": {"method": "r²SCAN", "program": "dft", "energy_above_hull_meV_per_atom": 25, "magnetic_order": "none"}, "notes_on_the_results": {"notes": ["The remaining notes are on the crystal's structure and ground state.", "Learned potentials relaxed some other structures of this formula and put them higher, and DFT didn't calculate them, so one may still be lower."]}, "run_times": {"this_property": ["r²SCAN relaxation in a fixed cell for the elastic constants, 7 runs (24 atoms, 72 k-points): from 19 s (3 steps) to 49 s (5 steps) on 16 vCPUs (AMD EPYC), summing to 3.9 min."]}}